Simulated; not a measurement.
{"formula": "Tl2ThU3O12", "space_group": "R-3m", "property": "Bader charges", "method": {"name": "r²SCAN, with Bader's analysis of the density", "program": "our DFT code", "known_error": "In our tests on over 100 crystals, our DFT code's and VASP's mean charges of an element differed by 0.01 e in the median, and by about 0.3 e at most, in perchlorates, where our DFT code's match a calculation with all the electrons."}, "notes": ["Sites are numbered by element in the order of the structure's list, and are given only where an element's atoms differ by 0.05 e or more.", "A Bader charge is not an oxidation state: in a salt it's usually smaller, and in an alloy it also counts how the atoms share the space.", "Our own script averages the atoms' charges, and gives any maximum of the density on a bond between two like atoms of a non-metal or metalloid to those atoms.", "The values leave out spin–orbit coupling.", "The remaining notes are on the crystal's structure and ground state.", "Where empty 5f levels set the gap, that in r²SCAN can be far narrower than a hybrid functional's, and we haven't tested it against measurement.", "With spin–orbit coupling a gap in r²SCAN is usually too narrow, so it needn't be nearer the real one than the gap without."], "structure": {"cell": {"a": 8.077, "c": 19.759}, "sites": [["Tl", "6c", 0, 0, 0.3132], ["Th", "3a", 0, 0, 0], ["U", "9d", 0.5, 0, 0.5], ["O", "18h", 0.1182, 0.8818, 0.187], ["O", "18h", 0.1353, 0.8647, 0.9327]], "relaxed_in": "r²SCAN", "starting_structure": "a calculated one from the Alexandria database"}, "values": {"mean_charges_e": {"Tl": 0.82, "Th": 2.84, "U": 3.03, "O": -1.13}, "charges_of_unlike_sites_e": {"O1": -1.1, "O2": -1.16}, "mean_basin_volumes_Å3": {"Tl": 37.6, "Th": 18.8, "U": 14.4, "O": 17.3}}, "ground_state": {"method": "r²SCAN", "program": "our DFT code", "energy_above_hull_meV_per_atom": 77, "magnetic_order": "none"}, "notes_on_the_results": {"notes": ["The basins leave out 7% of the cell, where the density is under 0.001 electrons per bohr³."]}, "run_times": {"this_property": ["Our DFT code, r²SCAN single point with Bader charges (18 atoms, 5×5×5 k-mesh): 68 s on 4 vCPUs (Intel Xeon)."]}}